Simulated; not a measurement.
{"formula": "Pt4SnSi", "space_group": "R-3m", "property": "band gap", "method": {"name": "HSE06, without phonons or spin–orbit coupling", "program": "dft", "known_error": "In our tests HSE06 closed several narrow gaps, of up to 0.3 eV, and an optical one of 0.75 eV. A zero can also be false where the real crystal has a lower symmetry."}, "values": {"band_gap_eV": 0.0, "band_gap_with_spin_orbit_eV": null}, "structure": {"cell": {"a": 4.062, "c": 21.55}, "sites": [["Pt", "6c", 0, 0, 0.2035], ["Pt", "6c", 0, 0, 0.39], ["Sn", "3a", 0, 0, 0], ["Si", "3b", 0, 0, 0.5]], "relaxed_in": "r²SCAN", "starting_structure": "a calculated one from the Alexandria database"}, "ground_state": {"method": "r²SCAN", "program": "dft", "energy_above_hull_meV_per_atom": 68, "band_gap_eV": 0.0, "band_gap_with_spin_orbit_eV": 0.0, "magnetic_order": "none"}, "notes_on_the_results": {"notes": ["HSE06 with spin–orbit coupling wasn't run, since so plain a metal would have no gap with it either.", "The remaining notes are on the crystal's structure and ground state.", "The crystal's relaxation began in space group C2/c with 12 atoms in the primitive cell, and ended within 0.03 Å of the higher symmetry of space group R-3m."]}, "run_times": {"this_property": ["HSE06 single point with band energies (6 atoms, 200 k-points, bands at 7 k-points): 21 s on 16 vCPUs (Intel Xeon)."]}}